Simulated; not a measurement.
{"formula": "MnPd2Ag", "space_group": "P4/mmm", "property": "plasma frequency and Fermi velocity", "method": {"name": "r²SCAN", "program": "The DFT code and BoltzTraP2 26.3.1", "known_error": "In our tests on 28 metals, its plasma frequencies missed the measured ones by 13% in the median and were mostly too high, most of all in the magnets Fe and FeSn, at 1.7 and 2.6 times the measured."}, "notes": ["BoltzTraP2 interpolated the bands from 387 irreducible k-points. The sums over the Fermi surface are at 300 K, without spin–orbit coupling. The plasma frequency is Drude's, unscreened. All electrons are taken to have one mean free path λ, which isn't calculated. Correlations that make electrons heavier are left out.", "These are the figures of the magnetic order that is given, and can change much with that order.", "The remaining notes are on the crystal's structure and ground state.", "r²SCAN can give a metal moments that are too large, or that the real one lacks, and can choose the wrong order."], "values": {"plasma_frequency_eV": 4.06, "rms_fermi_velocity_1e5_m_per_s": 5.38, "resistivity_times_mean_free_path_1e-16_ohm_m2": 19.1, "lowest_plasma_frequency_eV": 4.03, "highest_plasma_frequency_eV": 4.12, "resistivity_times_mean_free_path_along_best_axis_1e-16_ohm_m2": 18.9, "resistivity_times_mean_free_path_along_worst_axis_1e-16_ohm_m2": 19.2}, "structure": {"cell": {"a": 2.916, "c": 7.256}, "sites": [["Mn", "1a", 0, 0, 0], ["Pd", "2h", 0.5, 0.5, 0.2316], ["Ag", "1b", 0, 0, 0.5]], "relaxed_in": "r²SCAN", "starting_structure": "a calculated one from the Alexandria database"}, "ground_state": {"method": "r²SCAN", "program": "dft", "energy_above_hull_meV_per_atom": 7, "magnetic_order": "antiferromagnetic"}, "notes_on_the_results": {"notes": ["The plasma frequency is 4.03 eV in the ab plane and 4.12 along c, with a root mean square of 4.06. On their own k-mesh, these sums have 0.34 states per eV and atom at the Fermi level.", "The resistivity times λ is 19.2 × 10⁻¹⁶ Ω m² in the ab plane and 18.9 along c, with a harmonic mean of 19.1."]}, "run_times": {"this_property": ["r²SCAN single point with band energies, 5 runs (8 atoms, 800 k-points, spin-polarised): from 21 s (bands at 65 k-points) to 77 s (bands at 387 k-points) on 16 vCPUs, summing to 3.3 min.", "BoltzTraP2, band interpolation and Boltzmann transport, 3 runs (8 atoms, 8 bands): from 15 s (161 irreducible k-points) to 19 s (65 irreducible k-points) on 4 vCPUs (AMD EPYC), summing to 50 s.", "Together these used 56 vCPU-minutes."]}}